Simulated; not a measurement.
{"formula": "BaTiS3", "space_group": "P6_3/mmc", "property": "Seebeck coefficient against doping and temperature", "of": {"carriers": "electrons"}, "method": {"name": "Boltzmann equation at a constant relaxation time, on r²SCAN's bands with spin–orbit coupling", "program": "The DFT code and BoltzTraP2 26.3.1", "known_error": "In our tests on six undoped semimetals at 300 K, it had the wrong sign in four, and missed the measured coefficients by 9 to 177 μV/K. In later tests with the DFT code on ScAs and WSi₂, whose bands overlap by over 1 eV, it had the right signs, and missed their small coefficients by up to 7 μV/K. In our tests on 18 doped crystals with gaps under 1 eV in r²SCAN, it missed 76 measured coefficients by 24 μV/K in the median, and nine in ten by under 100."}, "notes": ["BoltzTraP2 interpolated the bands from 162 k-points that symmetry leaves distinct, and misses further points near the edges by about 4 meV.", "Each mass is that of one parabolic band with as many electrons and the same conductivity or Seebeck coefficient. Those are of the electrons alone, and count the undoped crystal's own among them.", "The values without an axis are for grains of all orientations side by side.", "While one sign of carrier conducts, the coefficient depends on how the relaxation time changes with energy, and not on its length. The second set of values has scattering in proportion to the density of states, which in doped crystals missed measurements by more, nearly always falling short, and sometimes had the wrong sign. Among undoped semimetals it had the measured sign in CoSi, NbP, NbAs, TaAs and ScAs, but on r²SCAN's bands not in Fe₂VAl.", "Doping only moves the Fermi level in the static crystal's bands, which is crude at 10²¹ per cm³. Phonon drag and polarons are left out, and whether the crystal can be so doped or so heated isn't calculated.", "The remaining notes are on the crystal's structure and ground state.", "A real form can lie above another if it is made at high pressure or temperature. DFT can also misrank two forms, as r²SCAN puts rutile above anatase, and hcp Co above bcc."], "caution": "Some of these results are doubtful; see the notes after them.", "values": {"net_doping_per_cm3": [1e+18, 1e+19, 1e+20, 1e+21], "seebeck_coefficient_microvolt_per_K": {"300 K": [-4, -16, -77, -35], "600 K": [-13, -20, -74, -62], "900 K": [-2, -6, -40, -76]}, "seebeck_coefficient_with_scattering_by_density_of_states_microvolt_per_K": {"300 K": [-18, -26, -54, -23], "600 K": [-37, -38, -48, -44], "900 K": [-50, -50, -55, -58]}, "seebeck_coefficient_by_axis_microvolt_per_K": {"a": {"300 K": [48, 38, -34, -9], "600 K": [91, 86, 34, -22], "900 K": [135, 133, 107, -18]}, "c": {"300 K": [-79, -87, -110, -41], "600 K": [-130, -133, -151, -70], "900 K": [-126, -128, -141, -88]}}, "conductivity_over_relaxation_time_1e18_per_ohm_m_s": {"300 K": [4.0, 4.0, 5.9, 39], "600 K": [7.6, 7.6, 8.7, 37], "900 K": [13, 13, 14, 35]}, "conductivity_over_relaxation_time_by_axis_1e18_per_ohm_m_s": {"a": {"300 K": [3.5, 3.4, 3.8, 11], "600 K": [6.0, 5.9, 5.4, 9.7], "900 K": [9.4, 9.3, 8.5, 9.2]}, "c": {"300 K": [4.9, 5.1, 10, 96], "600 K": [11, 11, 15, 91], "900 K": [21, 21, 25, 87]}}, "undoped_seebeck_coefficient_microvolt_per_K": {"300 K": -3, "600 K": -12, "900 K": -2}, "undoped_seebeck_coefficient_with_scattering_by_density_of_states_microvolt_per_K": {"300 K": -17, "600 K": -37, "900 K": -49}, "undoped_seebeck_coefficient_by_axis_microvolt_per_K": {"a": {"300 K": 50, "600 K": 91, "900 K": 135}, "c": {"300 K": -78, "600 K": -129, "900 K": -126}}, "undoped_conductivity_over_relaxation_time_1e18_per_ohm_m_s": {"300 K": 4.0, "600 K": 7.6, "900 K": 13}, "undoped_conductivity_over_relaxation_time_by_axis_1e18_per_ohm_m_s": {"a": {"300 K": 3.5, "600 K": 6.0, "900 K": 9.4}, "c": {"300 K": 4.9, "600 K": 11, "900 K": 21}}, "undoped_carriers_of_each_sign_per_cm3": {"300 K": 3.4e+19, "600 K": 8.9e+19, "900 K": 1.8e+20}, "fermi_level_above_the_conduction_band_bottom_eV": {"300 K": [0.0, 0.01, 0.05, 0.27], "600 K": [0.01, 0.01, 0.05, 0.27], "900 K": [0.03, 0.03, 0.05, 0.26]}, "conductivity_mass_in_electron_masses": {"300 K": [0.5, 0.5, 0.55, 0.72], "600 K": [0.59, 0.59, 0.61, 0.76], "900 K": [0.67, 0.67, 0.68, 0.82]}, "seebeck_mass_in_electron_masses": {"300 K": [0.94, 0.94, 0.87, 1.2], "600 K": [1.0, 1.0, 1.0, 1.1], "900 K": [1.1, 1.1, 1.1, 0.96]}, "highest_power_factor_over_relaxation_time_1e10_W_per_m_K2_s": {"300 K": 8.4, "600 K": 20, "900 K": 23}, "doping_at_that_power_factor_per_cm3": {"300 K": 5e+20, "600 K": 5e+20, "900 K": 7e+20}, "seebeck_coefficient_at_that_power_factor_microvolt_per_K": {"300 K": -63, "600 K": -95, "900 K": -91}, "with_a_coefficient_of_at_least_100_microvolt_per_K": {"highest_power_factor_over_relaxation_time_1e10_W_per_m_K2_s": {"600 K": 19}, "doping_at_that_power_factor_per_cm3": {"600 K": 4e+20}, "seebeck_coefficient_at_that_power_factor_microvolt_per_K": {"600 K": -100}}, "overlap_of_these_bands_eV": 0.01}, "structure": {"cell": {"a": 6.779, "c": 5.843}, "sites": [["Ba", "2c", "1/3", "2/3", 0.25], ["Ti", "2a", 0, 0, 0], ["S", "6h", 0.8351, 0.6702, 0.25]], "relaxed_in": "r²SCAN", "starting_structure": "a calculated one from the Materials Project"}, "ground_state": {"method": "r²SCAN", "program": "dft", "energy_above_hull_meV_per_atom": 13, "magnetic_order": "none"}, "notes_on_the_results": {"notes": ["The undoped crystal's own electrons and holes change the coefficient by 10 μV/K or more up to 10²⁰ per cm³ at 300 K, up to 10²⁰ at 600 K and up to 10²⁰ at 900 K, and the second set's often at heavier doping and lower temperature too. Those values hang on the overlap, and on giving electrons and holes the same relaxation time. r²SCAN can close a real gap. HSE06 gives these bands a gap of 0.17 eV.", "The bands have next to no gap or overlap, against a gap or overlap of under 0.05 eV without spin–orbit coupling. A narrow gap or an overlap can change much with the method, and these results with it.", "Within 0.3 eV of their bottom, the conduction bands have minima at a point near k = (0.07, 0.05, 0) (one valley). Here k is in the reciprocal axes of the conventional cell. Valleys with a barrier of under 15 meV between them count as one.", "If the real crystal has a gap, even HSE06 may leave it too narrow or closed, since the structure was relaxed without one, which can move the bonds that set it.", "The undoped values hang on the overlap, and the coefficient above all on the assumption that electrons and holes have the same relaxation time.", "The highest power factor is sought among the dopings of 10¹⁷ to 10²¹ per cm³ that give the coefficient the carriers' own sign, and leave the Fermi level within 0.5 eV of the overlap. At 300, 600 and 900 K its coefficient is under 100 μV/K in size, so the carriers' own conduction of heat would leave a poor thermoelectric.", "The remaining notes are on the crystal's structure and ground state.", "The crystal lies 13 meV per atom above another structure of this formula, one from Alexandria in space group Cc.", "The ground state's bands, in r²SCAN, touch or overlap only slightly, and that functional can close a real gap."]}, "run_times": {"this_property": ["r²SCAN+SOC single point with band energies, 3 runs (10 atoms, 252 k-points): from 17 s (bands at 28 k-points) to 26 s (bands at 87 k-points) on 16 vCPUs (AMD EPYC), summing to 61 s.", "BoltzTraP2, band interpolation and Boltzmann transport (10 atoms, 7 bands, 162 irreducible k-points): 4 s on 4 vCPUs (AMD EPYC).", "BoltzTraP2, band interpolation and search for valleys (10 atoms, 7 bands, 162 irreducible k-points): 2 s on 4 vCPUs (AMD EPYC).", "Together these used 17 vCPU-minutes."]}}